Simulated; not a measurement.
{"formula": "Tl6TaVS8", "space_group": "P-43m", "property": "relaxed structure and formation energy", "method": {"name": "r²SCAN+rVV10", "program": "our DFT code"}, "notes": ["A learned potential took the relaxation's first steps, and DFT finished it. No distortion of lower symmetry was looked for, except any that an order of spins or orbitals brings, so the crystal may be unstable against one.", "The values with spin–orbit coupling rest on a further run, with no atom moved. All the others leave it out. In our tests on six compounds, our DFT code and VASP differed by 0.01 eV per atom on average in the coupling's effect on the formation energy.", "The hull is built from a list of measured and predicted phases of these elements, in the same method. Most of those were relaxed by a learned potential and then loosely by DFT, which in a few left the potential's cell as it was.", "In our tests the cohesive energies of 22 transition metals missed by 0.4 eV per atom on average, and a compound carries its elements' errors in proportion.", "Without spin–orbit coupling, which lowers free atoms of Tl, Pb, Bi and Po, the cohesive energy is too high.", "A label such as Tl1 counts that element's sites, in the structure's order.", "Our list of phases has no other structure of this formula, so none was compared.", "The relaxed crystal is itself among the listed phases, one from the Materials Project.", "The gap in r²SCAN+rVV10 is typically 20 to 30% too narrow, by our tests."], "caution": "Some of these results are doubtful; see the notes after them.", "values": {"formation_energy_eV_per_atom": -0.754, "energy_above_hull_meV_per_atom": 2, "cohesive_energy_eV_per_atom": 4.0, "band_gap_eV": 2.14, "density_g_per_cm3": 6.54, "volume_Å3_per_atom": 27.21, "magnetic_order": "none", "formation_energy_with_spin_orbit_eV_per_atom": -0.696, "band_gap_with_spin_orbit_eV": 2.1, "dimensions_of_bonding": 3, "is_polar": false, "nearest_neighbours_Å": {"V–S": 2.16, "Ta–S": 2.28, "Tl–S": 3.09}, "neighbours": {"Tl1": "4 S at 3.09 Å, 4 Tl at 3.79 Å and 2 V at 3.79 Å", "Tl2": "4 S at 3.10 Å, 4 Tl at 3.79 Å and 2 Ta at 3.79 Å", "Ta": "4 S at 2.28 Å [TaS₄ tetrahedron]", "V": "4 S at 2.16 Å [VS₄ tetrahedron]", "S1": "1 Ta at 2.28 Å and 3 Tl at 3.10 Å", "S2": "1 V at 2.16 Å and 3 Tl at 3.09 Å"}, "lowest_mixture_of_other_formulas": [{"formula": "Tl3TaS4", "space_group": "I-43m", "share_of_atoms": 0.5, "formation_energy_eV_per_atom": -0.79, "structure_is_from": "the Materials Project"}, {"formula": "Tl3VS4", "space_group": "I-43m", "share_of_atoms": 0.5, "formation_energy_eV_per_atom": -0.722, "structure_is_from": "the Materials Project"}], "energy_above_that_mixture_meV_per_atom": 2}, "structure": {"cell": {"a": 7.579}, "sites": [["Tl", "3c", 0, 0.5, 0.5], ["Tl", "3d", 0.5, 0, 0], ["Ta", "1a", 0, 0, 0], ["V", "1b", 0.5, 0.5, 0.5], ["S", "4e", 0.1733, 0.1733, 0.1733], ["S", "4e", 0.6643, 0.6643, 0.6643]], "relaxed_in": "r²SCAN+rVV10", "before_relaxation": {"source": "a calculated one from the Materials Project", "space_group": "P-43m", "cell": {"a": 7.756}, "sites": [["Tl", "3c", 0, 0.5, 0.5], ["Tl", "3d", 0.5, 0, 0], ["Ta", "1a", 0, 0, 0], ["V", "1b", 0.5, 0.5, 0.5], ["S", "4e", 0.1702, 0.1702, 0.1702], ["S", "4e", 0.6616, 0.6616, 0.6616]]}}, "notes_on_the_results": {"notes": ["Through its 4 S, Tl1 shares edges with 2 V, and corners with 8 Tl (Tl–S–Tl 120°). Through its 4 S, Tl2 shares edges with 2 Ta, and corners with 8 Tl (Tl–S–Tl 120°). Through its 4 S, Ta shares edges with 6 Tl. Through its 4 S, V shares edges with 6 Tl.", "The formation energy is relative to hcp Tl, bcc Ta, bcc V and orthorhombic S₈.", "No moments survive from a start with parallel spins.", "Whether the band gap is direct is left open, since the calculated cell is nearly 2 copies of a smaller one, whose bands it folds together."], "on_the_method": {"known_error": "On compounds with a large volume per atom in our tests, it missed measured formation enthalpies by 0.06 eV per atom and volumes by 1.7% on average. Its competing phases and elements may have used any of our builds. Put on one zero, their energies agreed within 0.13 meV per atom in nine of ten, but about one magnetic run in fifty ended in another state."}}, "run_times": {"relaxation_and_ground_state": ["Our DFT code, r²SCAN+rVV10 single point, 2 runs (16 atoms, 3×3×3 k-mesh): 20 s (spin-polarised) and 22 s on 4 vCPUs (Intel Xeon).", "Our DFT code, r²SCAN+rVV10 relaxation (16 atoms, 3×3×3 k-mesh, 5 steps): 44 s on 4 vCPUs (Intel Xeon).", "Our DFT code, r²SCAN+rVV10 relaxation (16 atoms, 5×5×5 k-mesh, 2 steps): 7 s on 16 vCPUs (Intel Xeon).", "Our DFT code, r²SCAN+rVV10 single point with band energies, 2 runs (16 atoms, 3×3×3 k-mesh): 13 s (bands at 3 k-points) and 20 s (bands at 15 k-points) on 4 vCPUs (Intel Xeon).", "Our DFT code, r²SCAN+rVV10+SOC single point with band energies (16 atoms, 3×3×3 k-mesh, bands at 9 k-points): 10 s on 16 vCPUs (AMD EPYC).", "Together these used 12 vCPU-minutes."]}}